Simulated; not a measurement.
{"formula": "HgZn2Se3", "space_group": "Cc", "property": "orbital make-up of the electronic states", "method": {"name": "r²SCAN+rVV10, with Löwdin's projections of the states", "program": "our DFT code", "known_error": "In our tests on 61 crystals, our DFT code and VASP agreed within 0.05 eV on a centre and 1 point on a share nine times in ten, but another choice of orbitals often changes a share by 10 to 60% of itself, and typically moves a centre by 0.1 eV, or by 0.3 for an early metal's d and 0.7 for a metal's p."}, "notes": ["Our DFT code projects the states on free atoms' orbitals, made orthogonal by Löwdin's method, and our own script averages over energy, so counts and shares are approximate.", "A shell's centre is the mean energy of the middle 80% of its filled states, over all its element's atoms, and its marks are the means around their 10% and 90% points. Its count includes its share of the bonds, so a formally empty shell has one too.", "In our tests against measurement (in arXiv:1505.05245 and arXiv:2007.11150), r²SCAN put the d states of Zn and Cd 1.6 to 3.2 eV too high.", "Energies are from the valence-band top, and states are counted down to −17 eV. A shell may have gaps between its marks, so its centre is a mean and needn't be a level. Weight in a distant band can pull a mark far out, and the centre too.", "The shares of the highest filled and the lowest empty state are means over any states that are degenerate with them. Those within 0.3 eV can differ, since a flatter band nearby can outweigh that state.", "These states are calculated without spin–orbit coupling, which would split Hg 5d and Se 4p.", "The remaining notes are on the crystal's structure and ground state.", "Without spin–orbit coupling, a narrow gap in r²SCAN+rVV10 of a compound of Sb, Te, Hg or Tl can be too wide as well as too narrow.", "With spin–orbit coupling a gap in r²SCAN+rVV10 is usually too narrow, so it needn't be nearer the real one than the gap without."], "caution": "Some of these results are doubtful; see the notes after them.", "values": {"filled_shells": {"Hg 5d": {"electrons_per_atom": 10.0, "centre_eV": -6.5, "lower_mark_eV": -6.9, "upper_mark_eV": -5.1}, "Zn 3d": {"electrons_per_atom": 10.0, "centre_eV": -6.55, "lower_mark_eV": -6.8, "upper_mark_eV": -6.0}, "Se 4p": {"electrons_per_atom": 5.1, "centre_eV": -2.57, "lower_mark_eV": -5.9, "upper_mark_eV": -0.8}}, "shares_within_0.3_eV_of_the_valence_band_top_percent": {"Se 4p": 88, "Hg 5d": 5, "Zn 3d": 4, "the rest": 3}, "shares_within_0.3_eV_of_the_conduction_band_bottom_percent": {"Se 4p": 16, "the rest": 83}, "shares_of_the_highest_filled_state_percent": {"Se 4p": 89, "Hg 5d": 5, "Zn 3d": 4, "the rest": 2}, "shares_of_the_lowest_empty_state_percent": {"Se 4p": 6, "the rest": 94}}, "structure": {"cell": {"a": 7.094, "b": 12.336, "c": 7.075, "beta": 109.1}, "sites": [["Hg", "4a", 0, 0.0876, 0], ["Zn", "4a", 0.0022, 0.4171, 0.0033], ["Zn", "4a", 0.003, 0.2545, 0.5048], ["Se", "4a", 0.1053, 0.4183, 0.3695], ["Se", "4a", 0.1374, 0.263, 0.8719], ["Se", "4a", 0.1402, 0.0945, 0.3959]], "relaxed_in": "r²SCAN+rVV10", "starting_structure": "a calculated one from the Alexandria database"}, "ground_state": {"method": "r²SCAN+rVV10", "program": "our DFT code", "energy_above_hull_meV_per_atom": 15, "magnetic_order": "none"}, "notes_on_the_results": {"notes": ["At the conduction-band bottom the band is so light that few k-points lie near it, so the shares within 0.3 eV of it may be off by 10 points.", "The rest of the states lies in shells that aren't named, such as most elements' outer s, or in no orbital, as between the atoms. At the conduction-band bottom it is so large that the named shells are a poor description. Most metals' empty p shells aren't projected on, so their neighbours' counts and shares take in part of that weight."]}, "run_times": {"this_property": ["Our DFT code, r²SCAN+rVV10 single point with density of states (12 atoms, 5×5×5 k-mesh, 900-point k-mesh for the density of states): 61 s on 16 vCPUs (AMD EPYC)."]}}